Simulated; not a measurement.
{"formula": "Li3In2", "space_group": "R-3m", "property": "surface energy and work function", "of": {"face": "(0 0 0 1)", "terminations": ["Li, with Li at 1.03 Å and In at 1.86 Å beneath it as cut", "Li, with In at 0.83 Å beneath it as cut"]}, "method": {"name": "r²SCAN on a slab", "program": "dft", "known_error": "In our r²SCAN tests, work functions were 0.2 eV too low on average and up to 0.7 (37 faces of 16 crystals), and five elements' mean surface energies within 21% of measurement; compounds' are untested."}, "notes": ["The surface stress is rough: in our test on one face of a metal, it went from 0.8 to 1.9 N/m with the mesh and the thickness.", "The cut breaks 30.9 Li–In (2.89 to 3.30 Å) and 15.5 Li–Li (2.92 Å) bonds per nm², for the two new faces together.", "The slab's two sides differ, so its energy and stress are their means, and any pair of numbers is in the order of the terminations.", "The slab is bare and stoichiometric. A learned potential (PET-OMat) chose its cut and starting positions, from which r²SCAN relaxed it, with its middle held. A reconstruction may have been missed, and no other thickness was tried."], "structure": {"cell": {"a": 4.732, "c": 14.652}, "sites": [["Li", "3a", 0, 0, 0], ["Li", "6c", 0, 0, 0.4037], ["In", "6c", 0, 0, 0.2065]], "relaxed_in": "r²SCAN", "starting_structure": "a measured one from the Crystallography Open Database", "slab": {"atoms": 15, "thickness_A": 14.7, "surface_cell": {"a": 4.73, "b": 4.73, "gamma": 120.0}}}, "values": {"mean_surface_energy_J_per_m2": 0.61, "work_function_eV": [2.88, 2.94], "mean_tensile_surface_stress_averaged_over_directions_N_per_m": 0.3, "outer_atoms_move_out_from_slab_middle_A": [{"Li": -0.2}, {"Li": 0.05}]}, "ground_state": {"method": "r²SCAN", "program": "dft", "energy_above_hull_meV_per_atom": 0, "magnetic_order": "none"}, "notes_on_the_results": {"notes": ["Another cut of this face gives 0.63 J/m²."]}, "run_times": {"this_property": ["The learned potential PET-OMat, first guess at the structure, which DFT may not use (5 atoms): 10 s on 4 vCPUs (Intel Xeon).", "The learned potential PET-OMat, screening and relaxations of candidate slabs, 3 runs (at most 112 atoms): from 36 s (1 face) to 1.7 min (15 faces) on 16 vCPUs, summing to 3.0 min.", "r²SCAN relaxation in a fixed cell, 5 runs (cell with vacuum): from 8 s (15 atoms, 64 k-points, 4 steps) to 39 s (40 atoms, 28 k-points, 4 steps) on 16 vCPUs (Intel Xeon), summing to 2.2 min.", "r²SCAN single point, 4 runs: from 33 s (5 atoms, 2,016 k-points) to 76 s (5 atoms, 2,280 k-points) on 4 vCPUs (Intel Xeon), summing to 3.7 min.", "r²SCAN single point, 6 runs: from 23 s (20 atoms, 144 k-points, cell with vacuum) to 35 s (40 atoms, 60 k-points, cell with vacuum) on 16 vCPUs (Intel Xeon), summing to 3.0 min.", "Together these used 2.4 vCPU-hours.", "These runs were for 5 cuts of its faces together."]}}